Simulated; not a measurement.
{"material": "amorphous SiO₂/largely crystalline HfO₂ with an oxide layer of 50% Ga and 50% In, at 10.9×10¹⁴ cations/cm²", "family": "thinner and thicker dipole layers between amorphous silica and largely crystalline hafnia", "design": {"dopant": "In", "codopant": "Ga", "share": 50, "cations": 12}, "added_cations_1e14_per_cm2": {"Ga": 5.44, "In": 5.44}, "method": "Learned potentials made this structure. NEP89 quenched the two films, and PET-MAD relaxed them, and then, with every mass set to 25 u, melted the middle of the stack at 5000 K, held it at 3200 K for 4.5 ps, cooled it to 1400 K in 9 ps and then to 100 K, and relaxed it. r²SCAN at 500 eV (PAW, Γ point, dipole correction) then relaxed it for up to 12 steps, towards 0.12 eV/Å. Atoms tagged 0 stayed where the potentials put them, and those tagged 2 moved as one body. The undoped stacks' and crystalline oxides' values were calculated beforehand in the DFT code, with the same PAW files. A threshold shift is the vacuum step of a blank, which is the same stack with a layer of HfO₂, less this stack's. The blank's layer has as many cations as this one. What HSE06 adds to the blank is taken from a blank with eight. No cell was tested for whether bonds still join the silica to the hafnia.", "check_against_measurements": "At this dose the method failed its check. With La, Al and Y, mean shifts from the blank were 0.37 V off, where predicting no shift gives 0.29, though the three came out in the measured order. From the stack with no layer, which wasn't the check's zero, they were 0.20 V off. The measured values were interpolated or scaled from other doses, and the other elements and quantities are unchecked at this one. No measured shift was compared for Ga. No measured shift was compared for In.", "limits": "There is no silicon channel, gate metal or fixed charge, and the layer was put at the interface by hand. The potentials have no explicit long-range electrostatics. PET-MAD's energies favour large dipoles more than r²SCAN's do, so it probably exaggerates differences between layers. The slab's free faces can set its gap. The melt's height is fixed by an assumed volume for each oxide, which the added thickness mostly repeats.", "note": "This is one small glass. Its step scatters from glass to glass by 0.6 to 1.2 V, depending on the layer, so only the mean of many is a prediction. A state's shares are as the DFT code divides it among the atoms, and another division would give other shares.", "zero_of_the_shifts": "The blank only adds HfO₂ to HfO₂, which should shift nothing, yet its vacuum step lies 0.41 ± 0.05 V from that of the stack with no layer, for an unknown cause. So the zero of these shifts is unsure by about that much, and those from the blank were mostly more negative than the measured ones. This layer's mean shift is negative from the blank and positive from the stack with no layer, so the calculation doesn't show which way it moves a threshold.", "threshold_shift_of_all_cells_V": {"mean": -0.045, "standard_error": 0.074, "cells": 126, "mean_from_the_stack_with_no_layer": 0.359}, "r2SCAN": {"vacuum_step_hafnia_less_silica_eV": -1.05, "slab_gap_eV": 2.777, "highest_filled_state_shares": {"O": 0.94, "Si": 0.0, "Hf": 0.05, "Ga": 0.0, "In": 0.0}, "lowest_empty_state_shares": {"O": 0.55, "Si": 0.02, "Hf": 0.03, "Ga": 0.08, "In": 0.31}, "threshold_shift_V": -0.744, "largest_force_left_eV_per_angstrom": 0.067, "dopants": {"Ga": {"effective_coordination_number": 3.75, "oxygen_bond_angstrom": 1.829, "share_of_its_oxygens_on_Si": 0.45, "share_of_its_oxygens_on_Hf": 0.3}, "In": {"effective_coordination_number": 4.49, "oxygen_bond_angstrom": 2.113, "share_of_its_oxygens_on_Si": 0.33, "share_of_its_oxygens_on_Hf": 0.5}}, "Si_O_Si_bridges": 39, "oxygens_on_one_Si": 18, "O_O_bonds": 0}, "structure_from_the_learned_potentials": {"cell_angstrom": [10.5, 10.5, 30.0], "elements": "O O O O O O O O O O Si O O Si O Si O Si Si Si O O Si O Si Si O O O O O O O O O Si Si Si Si O O O O Si Si Si Si O O O O O O Si O Si Si Si O Si Si O O O Si O O O O O O O O O Hf O O Hf O O O O Hf Hf O Hf Hf O O O O O O O Hf Hf Hf O O O Hf O O O O Hf O O O O O Hf Hf O O O O Hf O O O Hf Hf O O Hf Hf O O O Hf O Hf O O Hf Hf O Hf O Hf O O O O O O Ga O In O O In In O Ga O Ga O O O Ga Ga In O O Ga O O O O In O In", "tags": "111111010110011001101100110001111110100000001100101011010100010101000000212212122222111121121111122112211112221212222211212122112222211111212211111111111111111111111111111111", "positions_angstrom": [[1.0, 2.668, 12.094], [0.651, 4.618, 13.669], [7.466, 8.836, 12.253], [8.299, 9.493, 9.938], [10.148, 4.709, 11.039], [10.196, 7.775, 18.019], [4.453, 9.65, 6.787], [10.305, 0.375, 13.366], [8.537, 1.467, 6.339], [8.591, 6.767, 10.95], [4.593, 0.062, 17.642], [7.376, 3.233, 5.026], [0.946, 4.693, 7.028], [3.743, 5.387, 11.848], [6.01, 0.068, 10.612], [6.876, 3.673, 8.949], [5.668, 2.308, 6.551], [3.135, 10.388, 12.665], [0.836, 4.328, 12.089], [7.638, 4.477, 6.067], [7.656, 4.566, 10.037], [6.963, 2.115, 9.403], [7.037, 1.801, 5.811], [3.736, 7.984, 8.846], [0.925, 7.784, 16.908], [9.733, 10.04, 9.484], [4.227, 7.091, 6.44], [0.634, 2.072, 6.619], [2.06, 8.692, 6.921], [9.862, 1.037, 17.475], [8.346, 6.862, 13.7], [4.34, 5.868, 10.423], [7.949, 2.497, 15.58], [2.724, 0.926, 13.856], [5.908, 1.008, 17.411], [10.15, 5.696, 7.051], [4.203, 7.863, 13.794], [1.544, 3.213, 7.357], [5.978, 0.838, 9.198], [6.539, 0.26, 5.434], [0.088, 8.867, 8.753], [5.784, 6.479, 8.416], [7.687, 3.846, 7.565], [4.573, 2.698, 7.677], [6.906, 9.236, 10.794], [4.898, 7.105, 9.589], [0.469, 8.68, 7.171], [9.09, 5.178, 5.926], [5.922, 8.036, 10.395], [5.279, 3.87, 8.591], [1.841, 9.411, 12.416], [10.352, 9.984, 6.395], [2.195, 4.984, 11.537], [0.293, 9.772, 12.311], [9.738, 0.863, 8.526], [8.599, 7.636, 12.332], [5.798, 6.813, 6.809], [9.029, 5.456, 10.105], [4.536, 1.378, 8.632], [9.944, 0.983, 6.925], [3.575, 8.362, 7.257], [3.811, 6.704, 12.744], [6.461, 5.6, 5.98], [5.749, 4.397, 15.158], [6.073, 9.755, 6.65], [4.504, 4.088, 12.433], [9.519, 5.755, 8.544], [6.605, 8.215, 6.498], [3.15, 3.108, 7.016], [6.627, 10.364, 8.066], [1.504, 2.949, 8.944], [10.481, 7.232, 6.654], [4.561, 1.457, 23.157], [7.727, 6.738, 16.541], [1.059, 8.178, 24.547], [1.056, 9.432, 22.964], [8.061, 10.196, 19.174], [6.308, 5.594, 23.446], [5.655, 1.552, 13.918], [1.061, 6.707, 23.159], [6.307, 4.219, 24.917], [8.055, 9.434, 22.964], [9.808, 5.595, 23.446], [4.56, 2.927, 24.548], [6.322, 8.057, 21.41], [1.044, 3.962, 20.826], [9.841, 1.313, 19.604], [9.769, 5.328, 21.312], [8.058, 6.71, 23.156], [8.091, 2.334, 19.3], [2.72, 2.864, 21.206], [1.062, 4.181, 22.967], [7.74, 7.54, 19.267], [6.367, 0.05, 21.25], [2.916, 6.4, 19.53], [1.035, 9.275, 20.9], [1.063, 4.661, 15.612], [2.81, 1.779, 24.974], [2.808, 4.22, 24.925], [1.006, 10.386, 19.23], [8.06, 3.831, 20.834], [9.804, 1.78, 24.974], [2.81, 7.03, 24.974], [6.258, 5.232, 21.006], [2.351, 7.586, 17.753], [6.181, 5.998, 19.046], [0.994, 5.505, 19.324], [6.308, 9.47, 24.922], [8.059, 1.462, 23.148], [4.559, 6.709, 23.155], [2.831, 10.473, 21.312], [9.806, 0.344, 23.447], [4.551, 3.753, 20.884], [6.307, 7.028, 24.973], [9.808, 7.03, 24.972], [4.565, 9.433, 22.962], [4.556, 4.182, 22.965], [2.808, 0.344, 23.446], [4.723, 7.396, 19.569], [9.827, 2.798, 21.093], [1.058, 1.457, 23.163], [4.622, 8.946, 20.89], [4.56, 8.178, 24.546], [9.797, 0.074, 21.284], [2.809, 9.471, 24.915], [8.058, 2.928, 24.543], [6.384, 1.274, 19.618], [6.379, 2.717, 21.134], [8.059, 4.186, 22.961], [6.313, 1.777, 24.971], [8.058, 8.179, 24.548], [9.807, 4.222, 24.918], [6.311, 0.342, 23.446], [2.773, 5.371, 21.315], [6.187, 4.322, 17.77], [9.646, 6.417, 19.566], [7.944, 9.014, 20.89], [2.904, 4.372, 16.26], [1.058, 2.93, 24.551], [7.67, 9.41, 15.729], [2.809, 5.592, 23.451], [9.804, 9.472, 24.919], [8.211, 5.064, 19.204], [4.91, 6.432, 17.219], [9.781, 4.206, 16.56], [0.786, 2.237, 15.458], [9.866, 8.024, 20.807], [7.301, 7.651, 14.987], [0.718, 6.52, 15.954], [2.703, 1.358, 19.712], [0.141, 0.033, 10.779], [4.6, 2.207, 19.519], [1.815, 1.655, 10.4], [1.281, 0.46, 16.899], [3.087, 7.753, 14.956], [1.066, 1.648, 13.724], [3.325, 0.704, 11.268], [4.653, 4.673, 16.685], [4.297, 9.335, 13.06], [4.693, 9.374, 16.609], [2.594, 8.015, 20.731], [5.311, 3.276, 13.803], [9.578, 2.381, 16.31], [8.297, 8.718, 17.579], [4.818, 10.115, 19.207], [4.231, 4.894, 19.243], [3.889, 7.753, 16.56], [0.848, 9.176, 16.131], [3.153, 0.851, 17.601], [10.026, 8.385, 12.302], [0.984, 2.547, 19.245], [6.736, 0.789, 15.444], [5.61, 7.565, 14.476], [7.651, 4.602, 16.299]]}, "structure_after_r2SCAN": {"cell_angstrom": [10.5, 10.5, 30.0], "elements": "O O O O O O O O O O Si O O Si O Si O Si Si Si O O Si O Si Si O O O O O O O O O Si Si Si Si O O O O Si Si Si Si O O O O O O Si O Si Si Si O Si Si O O O Si O O O O O O O O O Hf O O Hf O O O O Hf Hf O Hf Hf O O O O O O O Hf Hf Hf O O O Hf O O O O Hf O O O O O Hf Hf O O O O Hf O O O Hf Hf O O Hf Hf O O O Hf O Hf O O Hf Hf O Hf O Hf O O O O O O Ga O In O O In In O Ga O Ga O O O Ga Ga In O O Ga O O O O In O In", "tags": "111111010110011001101100110001111110100000001100101011010100010101000000212212122222111121121111122112211112221212222211212122112222211111212211111111111111111111111111111111", "positions_angstrom": [[0.995, 2.812, 12.117], [0.525, 4.855, 13.59], [7.475, 8.896, 12.245], [8.301, 9.492, 9.919], [10.067, 4.688, 10.986], [9.936, 8.19, 17.906], [4.453, 9.65, 6.787], [10.25, 0.494, 13.334], [8.537, 1.467, 6.339], [8.604, 6.799, 10.992], [4.297, 0.454, 17.535], [7.376, 3.233, 5.026], [0.946, 4.693, 7.028], [3.602, 5.568, 11.813], [6.006, 0.068, 10.606], [6.876, 3.673, 8.949], [5.668, 2.308, 6.551], [3.111, 10.578, 12.707], [0.766, 4.455, 12.048], [7.638, 4.477, 6.067], [7.604, 4.627, 10.018], [6.97, 2.117, 9.404], [7.037, 1.801, 5.811], [3.736, 7.984, 8.846], [0.657, 8.121, 16.789], [9.738, 10.045, 9.485], [4.227, 7.091, 6.44], [0.634, 2.072, 6.619], [2.06, 8.692, 6.921], [9.536, 1.362, 17.375], [8.308, 6.999, 13.763], [4.327, 5.885, 10.405], [7.672, 2.794, 15.522], [2.648, 1.096, 13.894], [5.611, 1.399, 17.299], [10.15, 5.696, 7.051], [4.116, 8.035, 13.714], [1.544, 3.213, 7.357], [5.978, 0.838, 9.198], [6.539, 0.26, 5.434], [0.088, 8.867, 8.753], [5.784, 6.479, 8.416], [7.687, 3.846, 7.565], [4.573, 2.698, 7.677], [6.913, 9.246, 10.78], [4.903, 7.117, 9.585], [0.469, 8.68, 7.171], [9.09, 5.178, 5.926], [5.939, 8.035, 10.392], [5.279, 3.87, 8.591], [1.836, 9.571, 12.437], [10.352, 9.984, 6.395], [2.063, 5.188, 11.452], [0.274, 9.859, 12.335], [9.738, 0.863, 8.526], [8.607, 7.699, 12.363], [5.798, 6.813, 6.809], [8.985, 5.499, 10.092], [4.536, 1.378, 8.632], [9.944, 0.983, 6.925], [3.575, 8.362, 7.257], [3.671, 6.96, 12.592], [6.461, 5.6, 5.98], [5.552, 4.676, 15.154], [6.073, 9.755, 6.65], [4.257, 4.281, 12.512], [9.519, 5.755, 8.544], [6.605, 8.215, 6.498], [3.15, 3.108, 7.016], [6.627, 10.364, 8.066], [1.504, 2.949, 8.944], [10.481, 7.232, 6.654], [4.23, 1.933, 23.055], [7.508, 7.041, 16.559], [0.728, 8.654, 24.444], [0.725, 9.908, 22.861], [7.748, 10.637, 19.085], [5.977, 6.07, 23.344], [5.477, 1.796, 13.834], [0.73, 7.183, 23.057], [5.976, 4.695, 24.814], [7.724, 9.91, 22.862], [9.477, 6.071, 23.344], [4.23, 3.403, 24.446], [5.987, 8.514, 21.324], [0.721, 4.408, 20.728], [9.508, 1.761, 19.499], [9.439, 5.79, 21.215], [7.727, 7.186, 23.054], [7.773, 2.784, 19.198], [2.398, 3.323, 21.089], [0.731, 4.657, 22.864], [7.428, 7.99, 19.196], [6.045, 0.508, 21.144], [2.606, 6.845, 19.458], [0.711, 9.725, 20.814], [0.843, 4.961, 15.539], [2.479, 2.255, 24.872], [2.477, 4.696, 24.823], [0.698, 10.808, 19.12], [7.734, 4.286, 20.734], [9.473, 2.256, 24.872], [2.48, 7.506, 24.872], [5.95, 5.683, 20.9], [2.081, 7.962, 17.644], [5.885, 6.453, 18.932], [0.683, 5.95, 19.239], [5.977, 9.946, 24.82], [7.728, 1.938, 23.046], [4.228, 7.185, 23.053], [2.502, 10.942, 21.206], [9.475, 0.82, 23.345], [4.241, 4.207, 20.789], [5.976, 7.504, 24.871], [9.478, 7.506, 24.87], [4.234, 9.909, 22.859], [4.225, 4.658, 22.863], [2.477, 0.82, 23.344], [4.409, 7.849, 19.458], [9.504, 3.256, 20.986], [0.727, 1.933, 23.061], [4.292, 9.393, 20.795], [4.229, 8.654, 24.444], [9.49, 0.545, 21.179], [2.478, 9.947, 24.813], [7.728, 3.404, 24.44], [6.06, 1.727, 19.508], [6.06, 3.166, 21.032], [7.728, 4.662, 22.858], [5.982, 2.253, 24.869], [7.727, 8.655, 24.445], [9.476, 4.698, 24.816], [5.98, 0.818, 23.344], [2.452, 5.829, 21.227], [5.905, 4.696, 17.76], [9.344, 6.864, 19.479], [7.606, 9.464, 20.809], [2.673, 4.702, 16.187], [0.728, 3.406, 24.448], [7.444, 9.681, 15.627], [2.478, 6.068, 23.349], [9.473, 9.948, 24.817], [7.927, 5.508, 19.096], [4.681, 6.813, 17.121], [9.551, 4.482, 16.45], [0.575, 2.496, 15.379], [9.553, 8.489, 20.697], [7.171, 7.866, 14.941], [0.468, 6.816, 15.89], [2.393, 1.81, 19.592], [0.125, 0.068, 10.777], [4.282, 2.66, 19.416], [1.753, 1.719, 10.444], [0.967, 0.741, 16.895], [2.963, 7.944, 14.838], [0.983, 1.785, 13.727], [3.322, 0.88, 11.309], [4.41, 5.037, 16.623], [4.289, 9.542, 13.077], [4.419, 9.746, 16.519], [2.271, 8.475, 20.632], [5.142, 3.516, 13.841], [9.343, 2.67, 16.141], [8.039, 9.146, 17.524], [4.519, 10.55, 19.11], [3.914, 5.349, 19.154], [3.625, 8.118, 16.488], [0.652, 9.496, 15.976], [2.858, 1.23, 17.493], [10.037, 8.451, 12.329], [0.658, 2.981, 19.14], [6.51, 1.046, 15.384], [5.518, 7.65, 14.355], [7.425, 4.9, 16.34]]}, "run_times": ["melt and quench of 2 cells with the learned potential PET-MAD, 64 runs (174 atoms): 2,272 to 5,808 s each on 4 vCPUs (AMD EPYC, Intel Xeon).", "r²SCAN relaxation, 127 runs (174 atoms): 98 to 1,355 s each on 16 vCPUs (AMD EPYC, Intel Xeon).", "HSE06 single point, 4 runs (174 atoms): 565 to 763 s each on 16 vCPUs (AMD EPYC)."]}